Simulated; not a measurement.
{"formula": "Sc2Sn5", "space_group": "Pmmn", "property": "orbital make-up of the electronic states", "method": {"name": "r²SCAN, with Löwdin's projections of the states", "program": "our DFT code", "known_error": "In our tests on 61 crystals, our DFT code and VASP agreed within 0.05 eV on a centre and 1 point on a share nine times in ten, but another choice of orbitals often changes a share by 10 to 60% of itself, and typically moves a centre by 0.1 eV, or by 0.3 for an early metal's d and 0.7 for a metal's p."}, "notes": ["Our DFT code projects the states on free atoms' orbitals, made orthogonal by Löwdin's method, and our own script averages over energy, so counts and shares are approximate.", "A shell's centre is the mean energy of the middle 80% of its filled states, over all its element's atoms, and its marks are the means around their 10% and 90% points. Its count includes its share of the bonds, so a formally empty shell has one too.", "Energies are from the Fermi level, and states are counted down to −17 eV. A shell may have gaps between its marks, so its centre is a mean and needn't be a level. Weight in a distant band can pull a mark far out, and the centre too.", "Densities of states are of both spins, and are converged to about 5%, except beside narrow peaks and in dips. Those at the Fermi level are averaged over about 0.1 eV, so beside a steep edge they take in its tail.", "The rest of the states lies in shells that aren't named, such as most elements' outer s, or in no orbital, as between the atoms. Most metals' empty p shells aren't projected on, so their neighbours' counts and shares take in part of that weight.", "The d shell of Sc is wide enough to take in part of the neighbours' states, so its weight in the filled states and at the Fermi level can be too high.", "These states are calculated without spin–orbit coupling, which would split Sn 5p.", "The remaining notes are on the crystal's structure and ground state.", "r²SCAN puts grey tin, the reference for Sn, about 0.1 eV per atom too far below white tin, the metal (against the real difference in Mehl et al., arXiv:2010.07168). So a metal's formation energy can be about 0.1 eV too high for each Sn atom, as our fit to measured intermetallics also finds, with a wide scatter. That changes its energy above the hull only where elemental Sn is a competing phase."], "structure": {"origin_choice": 2, "cell": {"a": 4.273, "b": 4.274, "c": 18.534}, "sites": [["Sc", "2a", 0.25, 0.25, 0.1279], ["Sc", "2b", 0.25, 0.75, 0.2988], ["Sn", "2a", 0.25, 0.25, 0.4211], ["Sn", "2a", 0.25, 0.25, 0.5794], ["Sn", "2a", 0.25, 0.25, 0.8447], ["Sn", "2b", 0.25, 0.75, 0.7356], ["Sn", "2b", 0.25, 0.75, 0.9994]], "relaxed_in": "r²SCAN", "starting_structure": "a calculated one from the Open Quantum Materials Database"}, "values": {"filled_shells": {"Sc 3d": {"electrons_per_atom": 2.0, "centre_eV": -1.67, "lower_mark_eV": -5.7, "upper_mark_eV": -0.3}, "Sn 5s": {"electrons_per_atom": 1.5, "centre_eV": -7.26, "lower_mark_eV": -10.0, "upper_mark_eV": -2.7}, "Sn 5p": {"electrons_per_atom": 2.7, "centre_eV": -3.05, "lower_mark_eV": -7.8, "upper_mark_eV": -0.8}}, "states_at_the_fermi_level_per_eV_per_atom": 0.39, "mean_states_per_eV_per_atom_in_ranges_from_the_fermi_level": {"−1.5 to 0 eV": 0.57, "−0.3 to 0 eV": 0.44, "0 to 0.3 eV": 0.35, "0 to 1.5 eV": 0.49}, "shares_at_the_fermi_level_percent": {"Sn 5p": 45, "Sc 3d": 44, "Sn 5s": 7, "the rest": 4}, "states_at_the_fermi_level_per_eV_per_atom_of_its_element": {"Sc 3d": 0.61, "Sn 5s": 0.039, "Sn 5p": 0.25}}, "ground_state": {"method": "r²SCAN", "program": "our DFT code", "energy_above_hull_meV_per_atom": 14, "magnetic_order": "none"}, "notes_on_the_results": {"notes": ["Within 1.5 eV of the Fermi level the density of states, per eV and atom and averaged over about 0.1 eV, is highest (0.85) at +1.25 eV. Within 1.5 eV of the Fermi level it is lowest (0.32) at +0.80 eV."]}, "run_times": {"this_property": ["Our DFT code, r²SCAN single point with density of states (14 atoms, 192 k-points, 900-point k-mesh for the density of states): 31 s on 16 vCPUs (AMD EPYC)."]}}